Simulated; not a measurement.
{"material": "amorphous Al₀.₉Zn₀.₁O₁.₂₄N₀.₁₄ on 4H-SiC", "family": "amorphous insulators on GaN and silicon carbide", "design": {"channel": "4H-SiC", "host": "Al", "guest": "Zn", "share": 0.1, "nitrogen": 0.1}, "what": "one periodic stack of amorphous Al₀.₉Zn₀.₁O₁.₂₄N₀.₁₄ and 4H-SiC(0001), with two interfaces", "formula": "Al44Zn5C120H24N8O71Si120", "method": "Quenched from the melt with the learned potential PET-MAD, and partly relaxed in r²SCAN with the channel's inner planes held. The barriers use this stack's line-up, HSE06 edges for the channel, and dielectric-dependent PBE0 edges for the vibrating glass. The channel is two mirrored halves, whose backs are capped with hydrogen and face each other across a gap.", "check_against_measurements": {"summary": "Barriers for holes were compared with 18 photoemission values from three groups, mostly of simple oxides on GaN. A change of insulator within one group's values was 0.63 eV off, against 1.03 eV for predicting no change, but among the metal oxides alone it was hardly better than predicting no change. Barriers for electrons failed the same check (1.6 eV off, no better than no change), and oxynitrides, the interface's own dipole and the other properties are unchecked.", "properties": {"barrier for holes": {"bar": "missed, with an error in a change of 0.63 eV, where 0.5 was allowed and predicting no change gives 1.03", "least_change_taken_as_resolved": "0.65 eV"}}, "failed": {"barrier for electrons": "an error in a change of 1.63 eV, against a bar of 0.50 and 1.60 for predicting no change"}}, "known_limit": "Against 12 measured cases on GaN and SiC, ten of this method's conduction edges were within about 0.8 eV, as often high as low. MgO's was about 3 eV too low, and that of an oxide of Al and Ti 1.5 eV too high. So a change in the barrier for electrons between insulators was no better than predicting none.", "caveats": ["By our own rule, a cell is partly crystallised if its cations' strongest Bragg peak is over half a perfect crystal's. Glassy ones have 0.15 to 0.4 of it, and some lie between.", "The hybrid's gaps of these glasses can miss those of real films by about 2 eV either way. Silica's is 9.9 eV against a measured 8.9 (Afanas'ev and Stesmans, 2000), and MgO's barriers on GaN are 2.3 eV for holes and 0.1 for electrons, against a measured 1.2 and 2.8 (Supardan and colleagues, 2019)."], "against_photoemission": "This very pair wasn't compared. In the check's Al₂O₃ on 4H-SiC, the insulator's conduction edge over the channel's valence edge is 0.82 eV below one group's measured value, and the barrier for holes is 0.71 eV above one group's measured value. Nitrogen moves the valence edge, and this design may miss by another amount.", "quench_ps": 13.8, "partly_crystallised": false, "strongest_bragg_peak_of_the_cations": 0.25, "barriers_ev": {"electrons": 0.285, "holes": 2.595}, "r2scan_gap_at_one_k_point_ev": 2.796, "largest_force_left_ev_angstrom": 0.082, "structure_from_learned_potential": {"lattice_angstrom": [[9.228, 5.328, 0.0], [-9.228, 5.328, 0.0], [0.0, 0.0, 44.514]], "sites_fractional": [["Si", 0.9958, 0.5042, 0.6142], ["Si", 0.1696, 0.8355, 0.6173], ["Si", 0.0017, 0.0033, 0.6158], ["Si", 0.1618, 0.3379, 0.6183], ["Si", 0.3258, 0.6665, 0.6164], ["Si", 0.336, 0.1692, 0.6146], ["Si", 0.5018, 0.5061, 0.6169], ["Si", 0.6638, 0.8363, 0.6162], ["Si", 0.4997, 0.0063, 0.6156], ["Si", 0.6644, 0.3363, 0.6154], ["Si", 0.8348, 0.6729, 0.616], ["Si", 0.8316, 0.1675, 0.6161], ["C", 0.1643, 0.6686, 0.6008], ["C", 0.3337, 0.0021, 0.6012], ["C", 0.1672, 0.1715, 0.6029], ["C", 0.3319, 0.5021, 0.6031], ["C", 0.4967, 0.8355, 0.6028], ["C", 0.4999, 0.3382, 0.6015], ["C", 0.6679, 0.672, 0.6022], ["C", 0.8328, 0.0011, 0.6022], ["C", 0.6672, 0.1704, 0.6016], ["C", 0.8292, 0.5039, 0.6017], ["C", 0.0019, 0.8367, 0.6021], ["C", 0.9963, 0.3351, 0.6018], ["Si", 0.1666, 0.6672, 0.559], ["Si", 0.3332, 0.9998, 0.5591], ["Si", 0.1667, 0.1678, 0.5596], ["Si", 0.3327, 0.5001, 0.5599], ["Si", 0.499, 0.8334, 0.5596], ["Si", 0.5, 0.3345, 0.5591], ["Si", 0.667, 0.6678, 0.5594], ["Si", 0.8332, 0.9999, 0.5593], ["Si", 0.6669, 0.1675, 0.5591], ["Si", 0.8324, 0.5006, 0.559], ["Si", 0.0005, 0.8338, 0.5594], ["Si", 0.9996, 0.3333, 0.5594], ["C", 0.1667, 0.5, 0.545], ["C", 0.3333, 0.8333, 0.545], ["C", 0.1667, 1.0, 0.545], ["C", 0.3333, 0.3333, 0.545], ["C", 0.5, 0.6667, 0.545], ["C", 0.5, 0.1667, 0.545], ["C", 0.6667, 0.5, 0.545], ["C", 0.8333, 0.8333, 0.545], ["C", 0.6667, 1.0, 0.545], ["C", 0.8333, 0.3333, 0.545], ["C", 0.0, 0.6667, 0.545], ["C", 0.0, 0.1667, 0.545], ["Si", 0.1667, 0.5, 0.5025], ["Si", 0.3333, 0.8333, 0.5025], ["Si", 0.1667, 1.0, 0.5025], ["Si", 0.3333, 0.3333, 0.5025], ["Si", 0.5, 0.6667, 0.5025], ["Si", 0.5, 0.1667, 0.5025], ["Si", 0.6667, 0.5, 0.5025], ["Si", 0.8333, 0.8333, 0.5025], ["Si", 0.6667, 1.0, 0.5025], ["Si", 0.8333, 0.3333, 0.5025], ["Si", 0.0, 0.6667, 0.5025], ["Si", 0.0, 0.1667, 0.5025], ["C", 0.1667, 0.6667, 0.4883], ["C", 0.3333, 0.0, 0.4883], ["C", 0.1667, 0.1667, 0.4883], ["C", 0.3333, 0.5, 0.4883], ["C", 0.5, 0.8333, 0.4883], ["C", 0.5, 0.3333, 0.4883], ["C", 0.6667, 0.6667, 0.4883], ["C", 0.8333, 0.0, 0.4883], ["C", 0.6667, 0.1667, 0.4883], ["C", 0.8333, 0.5, 0.4883], ["C", 0.0, 0.8333, 0.4883], ["C", 0.0, 0.3333, 0.4883], ["Si", 0.1667, 0.6667, 0.4459], ["Si", 0.3333, 0.0, 0.4459], ["Si", 0.1667, 0.1667, 0.4459], ["Si", 0.3333, 0.5, 0.4459], ["Si", 0.5, 0.8333, 0.4459], ["Si", 0.5, 0.3333, 0.4459], ["Si", 0.6667, 0.6667, 0.4459], ["Si", 0.8333, 0.0, 0.4459], ["Si", 0.6667, 0.1667, 0.4459], ["Si", 0.8333, 0.5, 0.4459], ["Si", 0.0, 0.8333, 0.4459], ["Si", 0.0, 0.3333, 0.4459], ["C", 1.0, 0.5, 0.4319], ["C", 0.1667, 0.8333, 0.4319], ["C", 0.0, 0.0, 0.4319], ["C", 0.1667, 0.3333, 0.4319], ["C", 0.3333, 0.6667, 0.4319], ["C", 0.3333, 0.1667, 0.4319], ["C", 0.5, 0.5, 0.4319], ["C", 0.6667, 0.8333, 0.4319], ["C", 0.5, 1.0, 0.4319], ["C", 0.6667, 0.3333, 0.4319], ["C", 0.8333, 0.6667, 0.4319], ["C", 0.8333, 0.1667, 0.4319], ["Si", 1.0, 0.5, 0.3894], ["Si", 0.1667, 0.8333, 0.3894], ["Si", 0.0, 0.0, 0.3894], ["Si", 0.1667, 0.3333, 0.3894], ["Si", 0.3333, 0.6667, 0.3894], ["Si", 0.3333, 0.1667, 0.3894], ["Si", 0.5, 0.5, 0.3894], ["Si", 0.6667, 0.8333, 0.3894], ["Si", 0.5, 1.0, 0.3894], ["Si", 0.6667, 0.3333, 0.3894], ["Si", 0.8333, 0.6667, 0.3894], ["Si", 0.8333, 0.1667, 0.3894], ["C", 0.1667, 0.6667, 0.3752], ["C", 0.3333, 0.0, 0.3752], ["C", 0.1667, 0.1667, 0.3752], ["C", 0.3333, 0.5, 0.3752], ["C", 0.5, 0.8333, 0.3752], ["C", 0.5, 0.3333, 0.3752], ["C", 0.6667, 0.6667, 0.3752], ["C", 0.8333, 0.0, 0.3752], ["C", 0.6667, 0.1667, 0.3752], ["C", 0.8333, 0.5, 0.3752], ["C", 0.0, 0.8333, 0.3752], ["C", 0.0, 0.3333, 0.3752], ["H", 0.1667, 0.6667, 0.3512], ["H", 0.3333, 0.0, 0.3512], ["H", 0.1667, 0.1667, 0.3512], ["H", 0.3333, 0.5, 0.3512], ["H", 0.5, 0.8333, 0.3512], ["H", 0.5, 0.3333, 0.3512], ["H", 0.6667, 0.6667, 0.3512], ["H", 0.8333, 0.0, 0.3512], ["H", 0.6667, 0.1667, 0.3512], ["H", 0.8333, 0.5, 0.3512], ["H", 0.0, 0.8333, 0.3512], ["H", 0.0, 0.3333, 0.3512], ["Si", 0.0013, 0.5032, 0.001], ["Si", 0.1639, 0.8345, 0.9996], ["Si", 0.9993, 0.0026, 0.9976], ["Si", 0.1671, 0.3393, 0.0002], ["Si", 0.3394, 0.675, 0.0013], ["Si", 0.3271, 0.17, 0.9988], ["Si", 0.503, 0.4999, 0.999], ["Si", 0.6708, 0.8359, 0.9999], ["Si", 0.4987, 0.0022, 0.0019], ["Si", 0.6623, 0.3273, 0.0003], ["Si", 0.8318, 0.6668, 0.9984], ["Si", 0.8302, 0.1688, 0.999], ["C", 0.1691, 0.6697, 0.0147], ["C", 0.3302, 0.0033, 0.0131], ["C", 0.1639, 0.1696, 0.0132], ["C", 0.3375, 0.5048, 0.0134], ["C", 0.5035, 0.8372, 0.0146], ["C", 0.497, 0.332, 0.0135], ["C", 0.6662, 0.6664, 0.0136], ["C", 0.8353, 0.0036, 0.0131], ["C", 0.6654, 0.1663, 0.0153], ["C", 0.8313, 0.4981, 0.0132], ["C", 0.9978, 0.8352, 0.0134], ["C", 0.9989, 0.3352, 0.0138], ["Si", 0.1671, 0.6671, 0.0569], ["Si", 0.3323, 0.001, 0.0563], ["Si", 0.1659, 0.1667, 0.0562], ["Si", 0.3345, 0.501, 0.0564], ["Si", 0.5008, 0.8338, 0.057], ["Si", 0.4993, 0.3328, 0.0564], ["Si", 0.6667, 0.6664, 0.0562], ["Si", 0.8341, 0.0006, 0.056], ["Si", 0.6668, 0.1668, 0.0571], ["Si", 0.8329, 0.4996, 0.0562], ["Si", 0.9992, 0.8338, 0.0559], ["Si", 0.9996, 0.3334, 0.0564], ["C", 0.1667, 0.5, 0.0706], ["C", 0.3333, 0.8333, 0.0706], ["C", 0.1667, 1.0, 0.0706], ["C", 0.3333, 0.3333, 0.0706], ["C", 0.5, 0.6667, 0.0706], ["C", 0.5, 0.1667, 0.0706], ["C", 0.6667, 0.5, 0.0706], ["C", 0.8333, 0.8333, 0.0706], ["C", 0.6667, 1.0, 0.0706], ["C", 0.8333, 0.3333, 0.0706], ["C", 0.0, 0.6667, 0.0706], ["C", 0.0, 0.1667, 0.0706], ["Si", 0.1667, 0.5, 0.1131], ["Si", 0.3333, 0.8333, 0.1131], ["Si", 0.1667, 1.0, 0.1131], ["Si", 0.3333, 0.3333, 0.1131], ["Si", 0.5, 0.6667, 0.1131], ["Si", 0.5, 0.1667, 0.1131], ["Si", 0.6667, 0.5, 0.1131], ["Si", 0.8333, 0.8333, 0.1131], ["Si", 0.6667, 1.0, 0.1131], ["Si", 0.8333, 0.3333, 0.1131], ["Si", 0.0, 0.6667, 0.1131], ["Si", 0.0, 0.1667, 0.1131], ["C", 0.1667, 0.6667, 0.1273], ["C", 0.3333, 0.0, 0.1273], ["C", 0.1667, 0.1667, 0.1273], ["C", 0.3333, 0.5, 0.1273], ["C", 0.5, 0.8333, 0.1273], ["C", 0.5, 0.3333, 0.1273], ["C", 0.6667, 0.6667, 0.1273], ["C", 0.8333, 0.0, 0.1273], ["C", 0.6667, 0.1667, 0.1273], ["C", 0.8333, 0.5, 0.1273], ["C", 0.0, 0.8333, 0.1273], ["C", 0.0, 0.3333, 0.1273], ["Si", 0.1667, 0.6667, 0.1697], ["Si", 0.3333, 0.0, 0.1697], ["Si", 0.1667, 0.1667, 0.1697], ["Si", 0.3333, 0.5, 0.1697], ["Si", 0.5, 0.8333, 0.1697], ["Si", 0.5, 0.3333, 0.1697], ["Si", 0.6667, 0.6667, 0.1697], ["Si", 0.8333, 0.0, 0.1697], ["Si", 0.6667, 0.1667, 0.1697], ["Si", 0.8333, 0.5, 0.1697], ["Si", 0.0, 0.8333, 0.1697], ["Si", 0.0, 0.3333, 0.1697], ["C", 1.0, 0.5, 0.1837], ["C", 0.1667, 0.8333, 0.1837], ["C", 0.0, 0.0, 0.1837], ["C", 0.1667, 0.3333, 0.1837], ["C", 0.3333, 0.6667, 0.1837], ["C", 0.3333, 0.1667, 0.1837], ["C", 0.5, 0.5, 0.1837], ["C", 0.6667, 0.8333, 0.1837], ["C", 0.5, 1.0, 0.1837], ["C", 0.6667, 0.3333, 0.1837], ["C", 0.8333, 0.6667, 0.1837], ["C", 0.8333, 0.1667, 0.1837], ["Si", 1.0, 0.5, 0.2263], ["Si", 0.1667, 0.8333, 0.2263], ["Si", 0.0, 0.0, 0.2263], ["Si", 0.1667, 0.3333, 0.2263], ["Si", 0.3333, 0.6667, 0.2263], ["Si", 0.3333, 0.1667, 0.2263], ["Si", 0.5, 0.5, 0.2263], ["Si", 0.6667, 0.8333, 0.2263], ["Si", 0.5, 1.0, 0.2263], ["Si", 0.6667, 0.3333, 0.2263], ["Si", 0.8333, 0.6667, 0.2263], ["Si", 0.8333, 0.1667, 0.2263], ["C", 0.1667, 0.6667, 0.2404], ["C", 0.3333, 0.0, 0.2404], ["C", 0.1667, 0.1667, 0.2404], ["C", 0.3333, 0.5, 0.2404], ["C", 0.5, 0.8333, 0.2404], ["C", 0.5, 0.3333, 0.2404], ["C", 0.6667, 0.6667, 0.2404], ["C", 0.8333, 0.0, 0.2404], ["C", 0.6667, 0.1667, 0.2404], ["C", 0.8333, 0.5, 0.2404], ["C", 0.0, 0.8333, 0.2404], ["C", 0.0, 0.3333, 0.2404], ["H", 0.1667, 0.6667, 0.2645], ["H", 0.3333, 0.0, 0.2645], ["H", 0.1667, 0.1667, 0.2645], ["H", 0.3333, 0.5, 0.2645], ["H", 0.5, 0.8333, 0.2645], ["H", 0.5, 0.3333, 0.2645], ["H", 0.6667, 0.6667, 0.2645], ["H", 0.8333, 0.0, 0.2645], ["H", 0.6667, 0.1667, 0.2645], ["H", 0.8333, 0.5, 0.2645], ["H", 0.0, 0.8333, 0.2645], ["H", 0.0, 0.3333, 0.2645], ["Al", 0.7448, 0.9014, 0.9275], ["Al", 0.7662, 0.1636, 0.8208], ["O", 0.1054, 0.7644, 0.7545], ["O", 0.4878, 0.8583, 0.696], ["O", 0.0973, 0.101, 0.8547], ["O", 0.8465, 0.2308, 0.752], ["O", 0.5304, 0.2939, 0.8582], ["O", 0.0044, 0.6841, 0.8132], ["O", 0.4985, 0.9986, 0.9651], ["O", 0.6065, 0.1715, 0.8117], ["Al", 0.735, 0.7685, 0.8737], ["Al", 0.6719, 0.592, 0.9376], ["O", 0.7808, 0.4477, 0.7163], ["Al", 0.6738, 0.3661, 0.8846], ["O", 0.9008, 0.7863, 0.8577], ["O", 0.4288, 0.5872, 0.7049], ["Al", 0.4938, 0.292, 0.9404], ["O", 0.3417, 0.6854, 0.9625], ["O", 0.657, 0.3353, 0.6527], ["O", 0.73, 0.252, 0.9035], ["Zn", 0.82, 0.5029, 0.676], ["Al", 0.3261, 0.3757, 0.7895], ["O", 0.1214, 0.2213, 0.9093], ["N", 0.5613, 0.9173, 0.7513], ["O", 0.9302, 0.3339, 0.8146], ["O", 0.9642, 0.3549, 0.6974], ["O", 0.9083, 0.9874, 0.7522], ["Al", 0.4224, 0.7002, 0.7868], ["O", 0.3188, 0.647, 0.7535], ["O", 0.6511, 0.8375, 0.654], ["O", 0.0261, 0.5262, 0.9632], ["Al", 0.9345, 0.6255, 0.7753], ["O", 0.986, 0.509, 0.6508], ["O", 0.566, 0.6812, 0.7681], ["O", 0.2089, 0.8949, 0.857], ["N", 0.1208, 0.215, 0.7098], ["O", 0.7276, 0.0341, 0.794], ["Al", 0.0707, 0.9329, 0.8696], ["O", 0.6843, 0.7591, 0.7108], ["N", 0.1399, 0.3359, 0.6566], ["Al", 0.1604, 0.6401, 0.741], ["Al", 0.1688, 0.6715, 0.8933], ["O", 0.2029, 0.5358, 0.9108], ["O", 0.0143, 0.6549, 0.9081], ["O", 0.0111, 0.9992, 0.6535], ["O", 0.3017, 0.6604, 0.6533], ["Al", 0.1896, 0.7691, 0.8278], ["O", 0.0175, 0.5113, 0.7647], ["O", 0.6729, 0.8308, 0.9637], ["Al", 0.6594, 0.08, 0.8854], ["O", 0.7893, 0.1079, 0.8569], ["O", 0.8645, 0.9641, 0.894], ["O", 0.4796, 0.1077, 0.7569], ["Al", 0.015, 0.8433, 0.6684], ["O", 0.1359, 0.2944, 0.7748], ["Zn", 0.3154, 0.2411, 0.854], ["Al", 0.5096, 0.7379, 0.7314], ["O", 0.6166, 0.4352, 0.9148], ["Al", 0.6577, 0.0041, 0.6766], ["Al", 0.0002, 0.6774, 0.9457], ["Al", 0.5303, 0.0116, 0.7853], ["O", 0.1748, 0.366, 0.9639], ["O", 0.4593, 0.1417, 0.9177], ["Al", 0.482, 0.5724, 0.8473], ["O", 0.3814, 0.2776, 0.8121], ["O", 0.4324, 0.2474, 0.7053], ["N", 0.833, 0.6568, 0.9604], ["Al", 0.5711, 0.6734, 0.6778], ["Zn", 0.4825, 0.8676, 0.8443], ["N", 0.1727, 0.837, 0.6555], ["Al", 0.5689, 0.3163, 0.8186], ["Al", 0.0866, 0.1425, 0.7471], ["O", 0.8189, 0.1436, 0.6531], ["O", 0.634, 0.2909, 0.9635], ["O", 0.8502, 0.6855, 0.6542], ["Zn", 0.2905, 0.3993, 0.7075], ["O", 0.3077, 0.9282, 0.7112], ["O", 0.6541, 0.5891, 0.8537], ["Al", 0.6367, 0.5598, 0.7704], ["Al", 0.8203, 0.6083, 0.8358], ["O", 0.3834, 0.5419, 0.811], ["O", 0.154, 0.822, 0.9633], ["Al", 0.4893, 0.9971, 0.7247], ["Al", 0.1129, 0.4907, 0.6738], ["Al", 0.2976, 0.7995, 0.6796], ["O", 0.5109, 0.0253, 0.6529], ["O", 0.4519, 0.3924, 0.7597], ["Al", 0.764, 0.0333, 0.7522], ["O", 0.2167, 0.0848, 0.7511], ["N", 0.7123, 0.4963, 0.8009], ["Al", 0.1808, 0.5189, 0.9495], ["O", 0.3162, 0.1865, 0.9603], ["O", 0.8182, 0.68, 0.7559], ["Al", 0.5098, 0.199, 0.6753], ["O", 0.174, 0.9988, 0.9047], ["O", 0.5149, 0.483, 0.9617], ["N", 0.3759, 0.8299, 0.8074], ["O", 0.812, 0.1736, 0.963], ["Al", 0.8017, 0.2974, 0.7176], ["O", 0.0356, 0.3305, 0.8693], ["O", 0.3529, 0.1717, 0.6515], ["O", 0.8017, 0.0576, 0.7054], ["Al", 0.8459, 0.8207, 0.7305], ["Al", 0.6607, 0.1504, 0.9409], ["Al", 0.1634, 0.9171, 0.7319], ["Al", 0.9698, 0.1364, 0.875], ["Al", 0.1943, 0.3892, 0.8909], ["O", 0.6222, 0.1488, 0.7013], ["Al", 0.9902, 0.3438, 0.7767], ["O", 0.1715, 0.6351, 0.7017], ["O", 0.8313, 0.4647, 0.8583], ["Zn", 0.2059, 0.1857, 0.6731], ["Al", 0.4104, 0.2179, 0.7434], ["Al", 0.9829, 0.4404, 0.8492], ["O", 0.5219, 0.5282, 0.6532], ["Al", 0.4469, 0.8561, 0.9382], ["O", 0.6834, 0.7221, 0.9122], ["O", 0.0049, 0.864, 0.7085], ["N", 0.6252, 0.9731, 0.9193], ["O", 0.5675, 0.7602, 0.8578], ["Al", 0.345, 0.9962, 0.8928], ["O", 0.3467, 0.4349, 0.8695], ["O", 0.318, 0.8264, 0.9094], ["O", 0.1466, 0.6164, 0.854], ["Al", 0.9652, 0.1971, 0.6843], ["O", 0.0089, 0.0156, 0.9605], ["O", 0.4924, 0.0177, 0.8682], ["Al", 0.1503, 0.1037, 0.9339]]}, "structure_after_r2scan": {"lattice_angstrom": [[9.228, 5.328, 0.0], [-9.228, 5.328, 0.0], [0.0, 0.0, 44.514]], "sites_fractional": [["Si", 0.9968, 0.5012, 0.6144], ["Si", 0.1711, 0.833, 0.6172], ["Si", 0.0022, 0.0002, 0.6158], ["Si", 0.1628, 0.3345, 0.6182], ["Si", 0.3268, 0.6636, 0.6161], ["Si", 0.3373, 0.1676, 0.6144], ["Si", 0.5025, 0.5047, 0.6168], ["Si", 0.665, 0.8338, 0.616], ["Si", 0.501, 0.0047, 0.6153], ["Si", 0.6652, 0.334, 0.6154], ["Si", 0.8353, 0.6696, 0.6159], ["Si", 0.8323, 0.1649, 0.616], ["C", 0.165, 0.6661, 0.6008], ["C", 0.3344, 0.0003, 0.6011], ["C", 0.1677, 0.1687, 0.6028], ["C", 0.3326, 0.4996, 0.6028], ["C", 0.4976, 0.8337, 0.6027], ["C", 0.501, 0.3371, 0.6015], ["C", 0.6689, 0.6699, 0.6021], ["C", 0.8339, 0.9991, 0.6021], ["C", 0.6684, 0.1687, 0.6014], ["C", 0.8304, 0.5014, 0.6017], ["C", 0.0025, 0.8342, 0.6021], ["C", 0.9974, 0.3329, 0.6019], ["Si", 0.1666, 0.6668, 0.559], ["Si", 0.3333, 0.9994, 0.559], ["Si", 0.1668, 0.1673, 0.5596], ["Si", 0.3327, 0.4994, 0.5599], ["Si", 0.4991, 0.8331, 0.5596], ["Si", 0.5002, 0.3344, 0.5592], ["Si", 0.6673, 0.6674, 0.5594], ["Si", 0.8334, 0.9995, 0.5593], ["Si", 0.6672, 0.1672, 0.5591], ["Si", 0.8325, 0.5002, 0.5591], ["Si", 0.0006, 0.8334, 0.5594], ["Si", 0.9996, 0.333, 0.5594], ["C", 0.1667, 0.5, 0.545], ["C", 0.3333, 0.8333, 0.545], ["C", 0.1667, 1.0, 0.545], ["C", 0.3333, 0.3333, 0.545], ["C", 0.5, 0.6667, 0.545], ["C", 0.5, 0.1667, 0.545], ["C", 0.6667, 0.5, 0.545], ["C", 0.8333, 0.8333, 0.545], ["C", 0.6667, 1.0, 0.545], ["C", 0.8333, 0.3333, 0.545], ["C", 0.0, 0.6667, 0.545], ["C", 0.0, 0.1667, 0.545], ["Si", 0.1667, 0.5, 0.5025], ["Si", 0.3333, 0.8333, 0.5025], ["Si", 0.1667, 1.0, 0.5025], ["Si", 0.3333, 0.3333, 0.5025], ["Si", 0.5, 0.6667, 0.5025], ["Si", 0.5, 0.1667, 0.5025], ["Si", 0.6667, 0.5, 0.5025], ["Si", 0.8333, 0.8333, 0.5025], ["Si", 0.6667, 1.0, 0.5025], ["Si", 0.8333, 0.3333, 0.5025], ["Si", 0.0, 0.6667, 0.5025], ["Si", 0.0, 0.1667, 0.5025], ["C", 0.1667, 0.6667, 0.4883], ["C", 0.3333, 0.0, 0.4883], ["C", 0.1667, 0.1667, 0.4883], ["C", 0.3333, 0.5, 0.4883], ["C", 0.5, 0.8333, 0.4883], ["C", 0.5, 0.3333, 0.4883], ["C", 0.6667, 0.6667, 0.4883], ["C", 0.8333, 0.0, 0.4883], ["C", 0.6667, 0.1667, 0.4883], ["C", 0.8333, 0.5, 0.4883], ["C", 0.0, 0.8333, 0.4883], ["C", 0.0, 0.3333, 0.4883], ["Si", 0.1667, 0.6667, 0.4459], ["Si", 0.3333, 0.0, 0.4459], ["Si", 0.1667, 0.1667, 0.4459], ["Si", 0.3333, 0.5, 0.4459], ["Si", 0.5, 0.8333, 0.4459], ["Si", 0.5, 0.3333, 0.4459], ["Si", 0.6667, 0.6667, 0.4459], ["Si", 0.8333, 0.0, 0.4459], ["Si", 0.6667, 0.1667, 0.4459], ["Si", 0.8333, 0.5, 0.4459], ["Si", 0.0, 0.8333, 0.4459], ["Si", 0.0, 0.3333, 0.4459], ["C", 1.0, 0.5, 0.4319], ["C", 0.1667, 0.8333, 0.4319], ["C", 0.0, 0.0, 0.4319], ["C", 0.1667, 0.3333, 0.4319], ["C", 0.3333, 0.6667, 0.4319], ["C", 0.3333, 0.1667, 0.4319], ["C", 0.5, 0.5, 0.4319], ["C", 0.6667, 0.8333, 0.4319], ["C", 0.5, 1.0, 0.4319], ["C", 0.6667, 0.3333, 0.4319], ["C", 0.8333, 0.6667, 0.4319], ["C", 0.8333, 0.1667, 0.4319], ["Si", 1.0, 0.5, 0.3894], ["Si", 0.1667, 0.8333, 0.3894], ["Si", 0.0, 0.0, 0.3894], ["Si", 0.1667, 0.3333, 0.3894], ["Si", 0.3333, 0.6667, 0.3894], ["Si", 0.3333, 0.1667, 0.3894], ["Si", 0.5, 0.5, 0.3894], ["Si", 0.6667, 0.8333, 0.3894], ["Si", 0.5, 1.0, 0.3894], ["Si", 0.6667, 0.3333, 0.3894], ["Si", 0.8333, 0.6667, 0.3894], ["Si", 0.8333, 0.1667, 0.3894], ["C", 0.1667, 0.6667, 0.3752], ["C", 0.3333, 0.0, 0.3752], ["C", 0.1667, 0.1667, 0.3752], ["C", 0.3333, 0.5, 0.3752], ["C", 0.5, 0.8333, 0.3752], ["C", 0.5, 0.3333, 0.3752], ["C", 0.6667, 0.6667, 0.3752], ["C", 0.8333, 0.0, 0.3752], ["C", 0.6667, 0.1667, 0.3752], ["C", 0.8333, 0.5, 0.3752], ["C", 0.0, 0.8333, 0.3752], ["C", 0.0, 0.3333, 0.3752], ["H", 0.1667, 0.6667, 0.3512], ["H", 0.3333, 0.0, 0.3512], ["H", 0.1667, 0.1667, 0.3512], ["H", 0.3333, 0.5, 0.3512], ["H", 0.5, 0.8333, 0.3512], ["H", 0.5, 0.3333, 0.3512], ["H", 0.6667, 0.6667, 0.3512], ["H", 0.8333, 0.0, 0.3512], ["H", 0.6667, 0.1667, 0.3512], ["H", 0.8333, 0.5, 0.3512], ["H", 0.0, 0.8333, 0.3512], ["H", 0.0, 0.3333, 0.3512], ["Si", 0.0014, 0.4998, 0.001], ["Si", 0.1636, 0.8312, 0.9995], ["Si", 0.9996, 0.999, 0.9979], ["Si", 0.1669, 0.3356, 0.0001], ["Si", 0.3387, 0.6711, 0.0014], ["Si", 0.3273, 0.1664, 0.9989], ["Si", 0.5027, 0.4967, 0.999], ["Si", 0.6703, 0.8322, 0.9998], ["Si", 0.4987, 0.9985, 0.0017], ["Si", 0.6616, 0.3231, 0.0], ["Si", 0.8319, 0.6634, 0.998], ["Si", 0.8312, 0.1658, 0.9993], ["C", 0.1689, 0.667, 0.0146], ["C", 0.3306, 0.0002, 0.013], ["C", 0.1643, 0.1668, 0.0133], ["C", 0.3372, 0.5015, 0.0134], ["C", 0.5031, 0.8339, 0.0145], ["C", 0.4973, 0.3291, 0.0135], ["C", 0.6664, 0.6638, 0.0136], ["C", 0.8351, 0.0004, 0.0131], ["C", 0.6653, 0.1631, 0.0152], ["C", 0.8309, 0.4948, 0.0129], ["C", 0.9979, 0.8321, 0.0134], ["C", 0.9991, 0.3324, 0.0139], ["Si", 0.167, 0.6668, 0.0568], ["Si", 0.3323, 0.0004, 0.0562], ["Si", 0.1659, 0.1663, 0.0561], ["Si", 0.3346, 0.5005, 0.0563], ["Si", 0.5007, 0.8332, 0.0568], ["Si", 0.4993, 0.3323, 0.0563], ["Si", 0.6668, 0.666, 0.0561], ["Si", 0.834, 0.0, 0.0559], ["Si", 0.6667, 0.1662, 0.057], ["Si", 0.8327, 0.4987, 0.0561], ["Si", 0.999, 0.8331, 0.0559], ["Si", 0.9995, 0.3329, 0.0564], ["C", 0.1667, 0.5, 0.0706], ["C", 0.3333, 0.8333, 0.0706], ["C", 0.1667, 1.0, 0.0706], ["C", 0.3333, 0.3333, 0.0706], ["C", 0.5, 0.6667, 0.0706], ["C", 0.5, 0.1667, 0.0706], ["C", 0.6667, 0.5, 0.0706], ["C", 0.8333, 0.8333, 0.0706], ["C", 0.6667, 1.0, 0.0706], ["C", 0.8333, 0.3333, 0.0706], ["C", 0.0, 0.6667, 0.0706], ["C", 0.0, 0.1667, 0.0706], ["Si", 0.1667, 0.5, 0.1131], ["Si", 0.3333, 0.8333, 0.1131], ["Si", 0.1667, 1.0, 0.1131], ["Si", 0.3333, 0.3333, 0.1131], ["Si", 0.5, 0.6667, 0.1131], ["Si", 0.5, 0.1667, 0.1131], ["Si", 0.6667, 0.5, 0.1131], ["Si", 0.8333, 0.8333, 0.1131], ["Si", 0.6667, 1.0, 0.1131], ["Si", 0.8333, 0.3333, 0.1131], ["Si", 0.0, 0.6667, 0.1131], ["Si", 0.0, 0.1667, 0.1131], ["C", 0.1667, 0.6667, 0.1273], ["C", 0.3333, 0.0, 0.1273], ["C", 0.1667, 0.1667, 0.1273], ["C", 0.3333, 0.5, 0.1273], ["C", 0.5, 0.8333, 0.1273], ["C", 0.5, 0.3333, 0.1273], ["C", 0.6667, 0.6667, 0.1273], ["C", 0.8333, 0.0, 0.1273], ["C", 0.6667, 0.1667, 0.1273], ["C", 0.8333, 0.5, 0.1273], ["C", 0.0, 0.8333, 0.1273], ["C", 0.0, 0.3333, 0.1273], ["Si", 0.1667, 0.6667, 0.1697], ["Si", 0.3333, 0.0, 0.1697], ["Si", 0.1667, 0.1667, 0.1697], ["Si", 0.3333, 0.5, 0.1697], ["Si", 0.5, 0.8333, 0.1697], ["Si", 0.5, 0.3333, 0.1697], ["Si", 0.6667, 0.6667, 0.1697], ["Si", 0.8333, 0.0, 0.1697], ["Si", 0.6667, 0.1667, 0.1697], ["Si", 0.8333, 0.5, 0.1697], ["Si", 0.0, 0.8333, 0.1697], ["Si", 0.0, 0.3333, 0.1697], ["C", 1.0, 0.5, 0.1837], ["C", 0.1667, 0.8333, 0.1837], ["C", 0.0, 0.0, 0.1837], ["C", 0.1667, 0.3333, 0.1837], ["C", 0.3333, 0.6667, 0.1837], ["C", 0.3333, 0.1667, 0.1837], ["C", 0.5, 0.5, 0.1837], ["C", 0.6667, 0.8333, 0.1837], ["C", 0.5, 1.0, 0.1837], ["C", 0.6667, 0.3333, 0.1837], ["C", 0.8333, 0.6667, 0.1837], ["C", 0.8333, 0.1667, 0.1837], ["Si", 1.0, 0.5, 0.2263], ["Si", 0.1667, 0.8333, 0.2263], ["Si", 0.0, 0.0, 0.2263], ["Si", 0.1667, 0.3333, 0.2263], ["Si", 0.3333, 0.6667, 0.2263], ["Si", 0.3333, 0.1667, 0.2263], ["Si", 0.5, 0.5, 0.2263], ["Si", 0.6667, 0.8333, 0.2263], ["Si", 0.5, 1.0, 0.2263], ["Si", 0.6667, 0.3333, 0.2263], ["Si", 0.8333, 0.6667, 0.2263], ["Si", 0.8333, 0.1667, 0.2263], ["C", 0.1667, 0.6667, 0.2404], ["C", 0.3333, 0.0, 0.2404], ["C", 0.1667, 0.1667, 0.2404], ["C", 0.3333, 0.5, 0.2404], ["C", 0.5, 0.8333, 0.2404], ["C", 0.5, 0.3333, 0.2404], ["C", 0.6667, 0.6667, 0.2404], ["C", 0.8333, 0.0, 0.2404], ["C", 0.6667, 0.1667, 0.2404], ["C", 0.8333, 0.5, 0.2404], ["C", 0.0, 0.8333, 0.2404], ["C", 0.0, 0.3333, 0.2404], ["H", 0.1667, 0.6667, 0.2645], ["H", 0.3333, 0.0, 0.2645], ["H", 0.1667, 0.1667, 0.2645], ["H", 0.3333, 0.5, 0.2645], ["H", 0.5, 0.8333, 0.2645], ["H", 0.5, 0.3333, 0.2645], ["H", 0.6667, 0.6667, 0.2645], ["H", 0.8333, 0.0, 0.2645], ["H", 0.6667, 0.1667, 0.2645], ["H", 0.8333, 0.5, 0.2645], ["H", 0.0, 0.8333, 0.2645], ["H", 0.0, 0.3333, 0.2645], ["Al", 0.7409, 0.8869, 0.927], ["Al", 0.7665, 0.1459, 0.8205], ["O", 0.1076, 0.7494, 0.7545], ["O", 0.4893, 0.8495, 0.6941], ["O", 0.0959, 0.0824, 0.8548], ["O", 0.847, 0.2171, 0.7516], ["O", 0.5287, 0.2759, 0.858], ["O", 0.0045, 0.6665, 0.8129], ["O", 0.5006, 0.9932, 0.9647], ["O", 0.606, 0.1523, 0.8115], ["Al", 0.7341, 0.7504, 0.8737], ["Al", 0.6698, 0.5794, 0.9378], ["O", 0.7834, 0.4389, 0.7163], ["Al", 0.6712, 0.3547, 0.8844], ["O", 0.8985, 0.7687, 0.8572], ["O", 0.4277, 0.5766, 0.7056], ["Al", 0.4905, 0.2775, 0.9397], ["O", 0.3409, 0.6796, 0.9625], ["O", 0.6581, 0.3309, 0.6527], ["O", 0.7245, 0.2394, 0.904], ["Zn", 0.8196, 0.4967, 0.676], ["Al", 0.3244, 0.353, 0.7898], ["O", 0.1214, 0.204, 0.9096], ["N", 0.564, 0.9023, 0.75], ["O", 0.9315, 0.317, 0.8146], ["O", 0.9646, 0.3435, 0.6975], ["O", 0.9085, 0.9717, 0.7516], ["Al", 0.418, 0.6755, 0.7886], ["O", 0.3189, 0.629, 0.7546], ["O", 0.6543, 0.8344, 0.6537], ["O", 0.0273, 0.522, 0.9632], ["Al", 0.9387, 0.6124, 0.7749], ["O", 0.9878, 0.5023, 0.6511], ["O", 0.5645, 0.6625, 0.7694], ["O", 0.2071, 0.8771, 0.8571], ["N", 0.1219, 0.2029, 0.7098], ["O", 0.7288, 0.0185, 0.7932], ["Al", 0.0676, 0.9136, 0.8696], ["O", 0.6834, 0.7449, 0.7113], ["N", 0.1408, 0.3282, 0.6567], ["Al", 0.1631, 0.6247, 0.7413], ["Al", 0.1687, 0.6574, 0.8931], ["O", 0.2027, 0.5225, 0.9107], ["O", 0.0158, 0.6441, 0.9081], ["O", 0.0122, 0.9936, 0.6535], ["O", 0.3026, 0.6535, 0.6529], ["Al", 0.1896, 0.7516, 0.8278], ["O", 0.0185, 0.4955, 0.7645], ["O", 0.671, 0.825, 0.9635], ["Al", 0.6576, 0.0695, 0.8853], ["O", 0.7885, 0.0941, 0.8571], ["O", 0.8628, 0.9472, 0.894], ["O", 0.4813, 0.0906, 0.7567], ["Al", 0.016, 0.8371, 0.6683], ["O", 0.1353, 0.2766, 0.7749], ["Zn", 0.3129, 0.2208, 0.8541], ["Al", 0.5119, 0.7193, 0.7334], ["O", 0.6143, 0.4227, 0.9149], ["Al", 0.66, 0.9985, 0.676], ["Al", 0.0013, 0.6722, 0.9454], ["Al", 0.5333, 0.9927, 0.7847], ["O", 0.1741, 0.3608, 0.9639], ["O", 0.4472, 0.1298, 0.9161], ["Al", 0.4825, 0.5503, 0.8481], ["O", 0.3764, 0.2516, 0.8119], ["O", 0.434, 0.2319, 0.7053], ["N", 0.8334, 0.6508, 0.96], ["Al", 0.5664, 0.6714, 0.678], ["Zn", 0.4828, 0.8505, 0.845], ["N", 0.1744, 0.8318, 0.6555], ["Al", 0.5656, 0.2946, 0.8185], ["Al", 0.087, 0.1263, 0.7468], ["O", 0.8199, 0.1389, 0.653], ["O", 0.6307, 0.2808, 0.9632], ["O", 0.8522, 0.6801, 0.654], ["Zn", 0.2924, 0.3871, 0.7081], ["O", 0.3084, 0.9131, 0.7114], ["O", 0.654, 0.5672, 0.8556], ["Al", 0.6372, 0.5425, 0.7713], ["Al", 0.8186, 0.5884, 0.8359], ["O", 0.3819, 0.5172, 0.8119], ["O", 0.1528, 0.8181, 0.9632], ["Al", 0.4916, 0.9827, 0.7239], ["Al", 0.1117, 0.4792, 0.674], ["Al", 0.2963, 0.7879, 0.6793], ["O", 0.5142, 0.0254, 0.6525], ["O", 0.4524, 0.3745, 0.7601], ["Al", 0.7656, 0.0197, 0.7505], ["O", 0.2174, 0.069, 0.7508], ["N", 0.7079, 0.4768, 0.8016], ["Al", 0.1809, 0.5127, 0.9494], ["O", 0.3162, 0.1784, 0.9605], ["O", 0.8191, 0.6652, 0.7566], ["Al", 0.5118, 0.1893, 0.6746], ["O", 0.1659, 0.9763, 0.9049], ["O", 0.5147, 0.4789, 0.9619], ["N", 0.3763, 0.8102, 0.8077], ["O", 0.8167, 0.1717, 0.9633], ["Al", 0.8027, 0.2878, 0.7177], ["O", 0.0362, 0.3137, 0.8698], ["O", 0.3554, 0.1684, 0.6512], ["O", 0.8032, 0.0455, 0.7048], ["Al", 0.8459, 0.8036, 0.7306], ["Al", 0.6659, 0.1418, 0.9414], ["Al", 0.1641, 0.9016, 0.7318], ["Al", 0.9707, 0.1195, 0.8754], ["Al", 0.1939, 0.3729, 0.8919], ["O", 0.626, 0.1391, 0.7012], ["Al", 0.9901, 0.3273, 0.7765], ["O", 0.174, 0.6228, 0.702], ["O", 0.8318, 0.4465, 0.8584], ["Zn", 0.2075, 0.1785, 0.6728], ["Al", 0.4122, 0.2011, 0.7434], ["Al", 0.9827, 0.422, 0.8494], ["O", 0.5218, 0.528, 0.6531], ["Al", 0.4485, 0.8485, 0.9383], ["O", 0.6777, 0.7072, 0.9121], ["O", 0.0055, 0.849, 0.7085], ["N", 0.6261, 0.9644, 0.9192], ["O", 0.5689, 0.7404, 0.8566], ["Al", 0.3402, 0.9792, 0.8924], ["O", 0.3455, 0.4144, 0.8703], ["O", 0.3183, 0.8121, 0.9093], ["O", 0.1457, 0.5989, 0.8541], ["Al", 0.9659, 0.1863, 0.6843], ["O", 0.0097, 0.0077, 0.9609], ["O", 0.4896, 0.0008, 0.8682], ["Al", 0.1497, 0.0863, 0.934]]}, "definitions": "The barrier for holes is the channel's valence edge less the insulator's, and that for electrons is the insulator's conduction edge less the channel's. By our own rule, the glass's valence edge passes over one filled level for every 20 anions, which in oxides usually puts it 0.2 to 0.7 eV under the highest, and with nitrogen can put it further. Its conduction edge passes over up to as many empty levels that are spread over fewer than ten atoms.", "run_times": ["r²SCAN and HSE06 on the channel's crystal (8 atoms): 8 s on 16 vCPUs (Intel Xeon).", "melt, quench and vibrations of the glass with PET-MAD, 6 runs (124 atoms): 5,205 to 5,623 s each on 4 vCPUs (AMD EPYC).", "r²SCAN relaxation of the glass in the DFT code, 6 runs (124 atoms): 163 to 398 s each on 16 vCPUs (Intel Xeon).", "levels of the glass in the DFT code, once with HSE06 and twice with dielectric-dependent PBE0, 6 runs (124 atoms): 211 to 761 s each on 16 vCPUs (Intel Xeon).", "melt and quench of the insulator on the channel with PET-MAD, 10 runs (296 atoms): 1,237 to 4,308 s each on 16 vCPUs (AMD EPYC).", "r²SCAN relaxation of the stack in the DFT code, 10 runs (392 atoms): 179 to 520 s each on 16 vCPUs (Intel Xeon)."]}